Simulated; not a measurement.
{"formula": "LaBr3", "space_group": "P6_3/m", "property": "relaxed structure and ground state", "method": {"name": "revPBE", "program": "dft", "in_general": "The crystal is relaxed with density functional theory in a plane-wave PAW code, using revPBE, a GGA functional, with spin. DFT starts from a learned potential's guess (PET-MAD or PET-OMat) where that lies near the starting structure, and from the starting structure too where the guess goes far. A few collinear magnetic orders are tried wherever a moment survives, and the relaxation keeps the starting symmetry unless such an order lowers it. All this is at 0 K, for perfectly ordered crystals, without zero-point energy, spin–orbit coupling, a Hubbard U or long-range dispersion forces."}, "values": {"volume_Å3_per_atom": 34.47, "density_g_per_cm3": 4.56, "formation_energy_eV_per_atom": -1.97, "band_gap_eV": 2.85, "least_direct_gap_eV": 2.91, "magnetic_order": "none"}, "structure": {"cell": {"a": 8.479, "c": 4.429}, "sites": [["La", "2c", "1/3", "2/3", 0.25], ["Br", "6h", 0.3976, 0.0958, 0.25]], "relaxed_in": "revPBE", "starting_structure": "a measured one from the Crystallography Open Database", "before_relaxation": {"space_group": "P6_3/m", "cell": {"a": 7.965, "c": 4.512}, "sites": [["La", "2c", "1/3", "2/3", 0.25], ["Br", "6h", 0.3851, 0.0863, 0.25]]}}, "measured": ["Measured at an unlisted temperature: a = 7.965 Å and c = 4.512 Å (Krämer et al., Zeitschrift für anorganische und allgemeine Chemie 575, 61, 1989; COD 1540318). The relaxed volume is 11.2% larger. In the measured cell, the relaxed fractional coordinates put every atom within 0.09 Å of its measured place."], "notes_on_the_results": {"notes": ["Relaxed LaBr₃: space group P6_3/m, 8 atoms in the primitive cell, 34.47 Å³ per atom, 4.56 g/cm³", "Neighbours: La has 9 Br (6 at 3.09 and 3 at 3.40 Å) [LaBr₉ tricapped trigonal prism]. Br has 3 La (2 at 3.09 and 1 at 3.40 Å).", "Formation energy: −1.970 eV per atom, from double hcp La (space group P6_3/mmc) and solid Br₂ (space group Cmce).", "Magnetism: no moments survive from a start with parallel spins.", "Band gap (revPBE): 2.85 eV, indirect, from Γ to A. The least direct gap is 2.91 eV, at Γ."]}, "run_times": {"this_calculation": ["revPBE single point, 2 runs (8 atoms): 7 s (225 k-points) and 18 s (45 k-points, spin-polarised) on 4 vCPUs.", "revPBE relaxation (8 atoms, 45 k-points, 7 steps): 9 s on 4 vCPUs (Intel Xeon).", "revPBE single point with band energies, 2 runs (8 atoms, 45 k-points): 3 s (bands at 6 k-points) and 14 s (bands at 59 k-points) on 4 vCPUs.", "Together these used 3.4 vCPU-minutes."]}}